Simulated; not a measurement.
{"formula": "YInO3", "space_group": "P6_3cm", "property": "relaxed structure and ground state", "method": {"name": "BLYP", "program": "dft", "in_general": "The crystal is relaxed with density functional theory in a plane-wave PAW code, using BLYP, a GGA functional, with spin. DFT starts from a learned potential's guess (PET-MAD or PET-OMat) where that lies near the starting structure, and from the starting structure too where the guess goes far. A few collinear magnetic orders are tried wherever a moment survives, and the relaxation keeps the starting symmetry unless such an order lowers it. All this is at 0 K, for perfectly ordered crystals, without zero-point energy, spin–orbit coupling, a Hubbard U or long-range dispersion forces."}, "values": {"volume_Å3_per_atom": 14.8, "density_g_per_cm3": 5.65, "formation_energy_eV_per_atom": -2.664, "band_gap_eV": 2.02, "least_direct_gap_eV": 2.17, "magnetic_order": "none"}, "structure": {"cell": {"a": 6.409, "c": 12.482}, "sites": [["Y", "2a", 0, 0, 0], ["Y", "4b", "1/3", "2/3", 0.0342], ["In", "6c", 0.3335, 0, 0.2692], ["O", "2a", 0, 0, 0.3028], ["O", "4b", "1/3", "2/3", 0.2394], ["O", "6c", 0.3062, 0, 0.0971], ["O", "6c", 0.3625, 0, 0.4391]], "relaxed_in": "BLYP", "starting_structure": "a measured one from the Crystallography Open Database", "before_relaxation": {"space_group": "P6_3cm", "cell": {"a": 6.26, "c": 12.249}, "sites": [["Y", "2a", 0, 0, 0], ["Y", "4b", "1/3", "2/3", 0.0312], ["In", "6c", 0.334, 0, 0.2664], ["O", "2a", 0, 0, 0.2803], ["O", "4b", "1/3", "2/3", 0.2344], ["O", "6c", 0.309, 0, 0.0966], ["O", "6c", 0.3679, 0, 0.4361]]}}, "measured": ["Measured at an unlisted temperature: a = 6.260 Å and c = 12.249 Å (Pistorius and Kruger, Journal of Inorganic and Nuclear Chemistry 38, 1471, 1976; COD 4031663). The relaxed volume is 6.8% larger. In the measured cell, the relaxed fractional coordinates put every atom within 0.23 Å of its measured place."], "notes_on_the_results": {"notes": ["Relaxed YInO₃: space group P6_3cm, 30 atoms in the primitive cell, 14.80 Å³ per atom, 5.65 g/cm³", "Neighbours: Y1 and Y2 have 7 O at 2.31 to 2.56 Å. In has 5 O at 2.13 to 2.18 Å [InO₅ trigonal bipyramid]. O1 and O2 have 3 In at 2.17 to 2.18 Å and 1 Y at 2.46 to 2.56 Å. O3 and O4 have 1 In at 2.13 to 2.15 Å and 3 Y at 2.31 to 2.44 Å. The shortest Y–In distance is 3.59 Å, In–In 3.70 Å and Y–Y 3.70 Å.", "DFT ends in this structure both from the starting structure and from a learned potential's guess.", "Formation energy: −2.664 eV per atom, from hcp Y (space group P6_3/mmc), tetragonal In (space group I4/mmm) and O₂ molecules.", "Magnetism: no moments survive from a start with parallel spins.", "Band gap (BLYP): 2.02 eV, indirect, from a point near k = (0.39, 0, 0) to Γ. The least direct gap is 2.17 eV, at Γ. Here k is in the reciprocal axes of the conventional cell."]}, "run_times": {"this_calculation": ["BLYP single point, 3 runs (30 atoms): from 27 s (32 k-points, spin-polarised) to 27 s (108 k-points) on 4 vCPUs (AMD EPYC), summing to 81 s.", "BLYP relaxation, 2 runs (30 atoms, 32 k-points): 30 s (6 steps) and 30 s (5 steps) on 4 vCPUs (Intel Xeon).", "BLYP single point with band energies (30 atoms, 32 k-points, bands at 40 k-points): 15 s on 16 vCPUs (AMD EPYC).", "BLYP single point with band energies (30 atoms, 32 k-points, bands at 13 k-points): 16 s on 4 vCPUs (AMD EPYC).", "Together these used 14 vCPU-minutes."]}}